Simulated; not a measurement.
{"material": "amorphous Ge₅₀Si₅₀ oxide", "nominal_atomic_percent": {"Ge": 16.67, "O": 66.67, "Si": 16.67}, "how_its_cells_were_made": "The learned potential PET-MAD-S 1.6 cooled 6 melts of about 102 atoms (starting temperature 3800 to 4300 K) at 84 to 94 K/ps, with its pressure corrected to DFT's, to 45% of their starting temperature, and then to 300 K in a few ps. VASP, in r²SCAN+rVV10 without spin, then relaxed each glass's atoms and volume at 0 K. Springs kept the hot anions from pairing. So fast a quench leaves more disorder than a real glass has, and the composition may really crystallise or unmix.", "cells": 6, "density": {"method": "The volume that VASP's r²SCAN+rVV10 gave after the learned potential's quench.", "known_error": "It was 4% from the measured density (root mean square) in 45 oxide glasses and dense films.", "g_per_cm3": 2.93}, "thermal_conductivity": {"method": "Calculated by the harmonic theory of Allen and Feldman, in r²SCAN+rVV10 without spin, by our plane-wave PAW DFT code. That relaxed each cell's atoms again at its volume, to 0.003 eV/Å, and found its force constants by perturbation theory, at 500 eV and Γ. They were interpolated to 4×4×4 wavevectors, with the long-ranged forces of the Born charges. A mode's diffusivity sums its couplings to the others by the heat flux, and we gave that sum's delta function a Gaussian's standard deviation of 1.3 meV, which is four spacings of the lower half of the modes. The modes have Bose–Einstein statistics, and the structure is frozen at every temperature. Anharmonicity, the long free paths of sound waves, any electrons' heat and a film's interfaces are left out.", "known_error": "It usually reads low, and it failed its check on films. For about 55 bulk oxide glasses at room temperature, it gave a median 0.8 of the measured value, and 0.65 to 1.1 for eight in ten. About a quarter of those were measured as diffusivities, which we multiplied by our own heat capacities. For 19 oxide and nitride films the median was 0.8 too, but that range was 0.5 to 1.6, and it predicted the changes between one laboratory's films no better than assuming none. In–Zn and In–Ga–Zn oxides read 0.45 to 0.75, and no oxide of Hf or Zr could be checked. Other temperatures are nearly unchecked, and the cold values can be much lower still, as Si₃N₄'s was at 100 K.", "numerical_tests": "In tests on three to fourteen oxide cells each, other k-points, a higher cutoff or HSE06 moved the value at 300 K by under 2%. Twice the atoms moved Al₂O₃'s by 2%, and SiO₂'s by −1 ± 8%. VASP's force constants, with our own sum, agreed within 3% in two cells.", "at_300_k_w_per_m_k": 0.662, "its_standard_error_over_the_cells": 0.02, "by_cell_at_300_k_w_per_m_k": {"1": 0.727, "2": 0.606, "3": 0.681, "4": 0.634, "5": 0.645, "6": 0.678}, "thermal_diffusivity_at_300_k_mm2_per_s": 0.386, "by_temperature_w_per_m_k": {"100 K": 0.399, "150 K": 0.511, "200 K": 0.58, "250 K": 0.627, "300 K": 0.662, "400 K": 0.71, "500 K": 0.74, "600 K": 0.76}}, "minimum_thermal_conductivity": {"method": "Cahill and Pohl's formula, for comparison, with the speeds of sound from Voigt's averages of VASP's r²SCAN+rVV10 elastic constants. For those a learned potential proposed how the ions follow a strain.", "known_error": "For about 75 oxides and nitrides, the value at 300 K was a median 1.0 times the measured one, and 0.7 to 1.6 for eight in ten. Such cells' Young's moduli average about a fifth under the measured ones, so the speeds are probably a tenth low.", "longitudinal_and_transverse_speeds_km_per_s": [4.63, 2.81], "at_300_k_w_per_m_k": 0.84, "at_high_temperature_w_per_m_k": 0.91}, "thermodynamics": {"method": "Our harmonic sums over the same r²SCAN+rVV10 modes of our DFT code, at constant volume.", "known_error": "They weren't checked against measurements. They leave out anharmonicity, expansion, the glass transition and the configurational entropy.", "heat_capacity_j_per_g_k": {"100 K": 0.236, "150 K": 0.351, "200 K": 0.445, "250 K": 0.521, "300 K": 0.585, "400 K": 0.679, "500 K": 0.741, "600 K": 0.783}, "vibrational_entropy_at_300_k_j_per_k_and_mole_of_atoms": 16.7, "zero_point_energy_mev_per_atom": 92.1}, "vibrations": {"method": "Our sums over the same harmonic r²SCAN+rVV10 modes and Allen–Feldman diffusivities of our DFT code, with the cells pooled. A participation ratio is 1 where all atoms share a mode's energy equally.", "known_error": "They weren't checked against measurements. In four cells of various glasses, VASP's wavenumbers agreed within about 5 cm⁻¹ (root mean square). So small a cell describes the lowest band poorly, and overstates a localised mode's participation ratio.", "columns": ["per cent of the modes", "their mean diffusivity in mm²/s", "per cent of the conductivity at 300 K", "their mean participation ratio at Γ", "per cent of the infrared intensity at Γ, by the Born charges of every cell"], "by_wavenumber_per_cm": {"0 to 100": [8.4, 0.778, 26.2, 0.44, 0.1], "100 to 200": [13.8, 0.618, 32.9, 0.45, 1.0], "200 to 300": [15.0, 0.398, 21.4, 0.44, 4.3], "300 to 400": [12.4, 0.231, 9.3, 0.38, 5.6], "400 to 500": [8.1, 0.15, 3.4, 0.31, 5.1], "500 to 600": [7.1, 0.122, 2.0, 0.22, 4.3], "600 to 700": [7.0, 0.114, 1.5, 0.2, 4.5], "700 to 800": [4.9, 0.086, 0.6, 0.15, 5.0], "800 to 900": [5.4, 0.093, 0.6, 0.09, 16.7], "900 to 1000": [6.3, 0.114, 0.6, 0.12, 22.5], "1000 to 1100": [7.0, 0.211, 1.0, 0.18, 21.9], "1100 to 1200": [4.2, 0.196, 0.4, 0.11, 8.1], "1200 to 1300": [0.3, 0.13, 0.0, 0.04, 0.8]}}, "dielectric_response": {"method": "Perturbation theory in r²SCAN+rVV10 by our DFT code, on a shifted 2×2×2 mesh, with the ions' part from the harmonic modes at Γ. One soft mode can dominate that part in a cell, so these are medians over every cell.", "known_error": "These weren't themselves checked against measurements. In 356 oxide cells both constants were a median 2% above those of a method in VASP, whose static constant erred by about 25% against measured oxides. That one was 1.6 to 1.8 times too high for five of nine films with much La or Zr, and only 0.4 to 0.6 of the four highest measured constants, those of Nb₂O₅, SrTa₂O₆, LaLuO₃ and a bismuth borate.", "electronic_dielectric_constant": 2.35, "static_dielectric_constant": 4.58, "mean_born_charges_e": {"Ge": 3.23, "O": -1.62, "Si": 3.27}}, "run_times": ["r²SCAN+rVV10 relaxation, perturbation theory with a field and Allen–Feldman sums in our DFT code, 6 runs (102 atoms): 564 to 1,275 s each on 16 vCPUs (AMD EPYC)."]}